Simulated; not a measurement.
{"formula": "ScCoSb", "space_group": "P-62m", "property": "plasma frequency and Fermi velocity", "method": {"name": "r²SCAN", "program": "The DFT code and BoltzTraP2 26.3.1", "known_error": "In our tests on 28 metals, its plasma frequencies missed the measured ones by 13% in the median and were mostly too high, most of all in the magnets Fe and FeSn, at 1.7 and 2.6 times the measured."}, "notes": ["BoltzTraP2 interpolated the bands from 168 irreducible k-points. The sums over the Fermi surface are at 300 K, without spin–orbit coupling. The plasma frequency is Drude's, unscreened. All electrons are taken to have one mean free path λ, which isn't calculated. Correlations that make electrons heavier are left out.", "These are the figures of the magnetic order that is given, and can change much with that order.", "The remaining notes are on the crystal's structure and ground state.", "r²SCAN puts the magnetic metals Cr, Fe and Co too low in energy beside many of their compounds, so one that has been made can seem unstable, most of all where that element is among its competing phases.", "r²SCAN can give a metal moments that are too large, or that the real one lacks, and can choose the wrong order."], "caution": "Some of these results are doubtful; see the notes after them.", "structure": {"cell": {"a": 6.783, "c": 4.049}, "sites": [["Sc", "3f", 0.4204, 0, 0], ["Co", "3g", 0.7577, 0, 0.5], ["Sb", "1a", 0, 0, 0], ["Sb", "2d", "1/3", "2/3", 0.5]], "relaxed_in": "r²SCAN", "starting_structure": "a guess, made by putting other elements into a structure that a learned potential had relaxed, and scaling its cell"}, "values": {"plasma_frequency_eV": 1.34, "rms_fermi_velocity_1e5_m_per_s": 2.71, "resistivity_times_mean_free_path_1e-16_ohm_m2": 77.0, "lowest_plasma_frequency_eV": 1.22, "highest_plasma_frequency_eV": 1.55, "resistivity_times_mean_free_path_along_best_axis_1e-16_ohm_m2": 60.6, "resistivity_times_mean_free_path_along_worst_axis_1e-16_ohm_m2": 89.1}, "ground_state": {"method": "r²SCAN", "program": "dft", "energy_above_hull_meV_per_atom": 149, "magnetic_order": "antiferromagnetic"}, "notes_on_the_results": {"notes": ["The plasma frequency is 1.22 eV in the ab plane and 1.55 along c, with a root mean square of 1.34. On their own k-mesh, these sums have 0.17 states per eV and atom at the Fermi level.", "The resistivity times λ is 89.1 × 10⁻¹⁶ Ω m² in the ab plane and 60.6 along c, with a harmonic mean of 77.0.", "In this method it has few carriers, whose number rests on a slight overlap of the bands, so these figures are only rough.", "The remaining notes are on the crystal's structure and ground state.", "Another structure of this formula, one built by analogy with a form of ScCoP, in space group Pnma, lies 51 meV per atom below the crystal."]}, "run_times": {"this_property": ["r²SCAN single point with band energies, 5 runs (18 atoms, 384 k-points, spin-polarised): from 56 s (bands at 32 k-points) to 4.0 min (bands at 320 k-points) on 16 vCPUs, summing to 11 min.", "BoltzTraP2, band interpolation and Boltzmann transport, 3 runs (18 atoms, 12 bands): from 3 s (70 irreducible k-points) to 4 s (32 irreducible k-points) on 4 vCPUs (Intel Xeon), summing to 10 s.", "Together these used 2.9 vCPU-hours."]}}